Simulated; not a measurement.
{"formula": "Mo5Ge3", "space_group": "P6_3/mcm", "property": "relaxed structure and ground state", "method": {"name": "BEEF-vdW", "program": "VASP 6.6.1", "in_general": "The crystal is relaxed with density functional theory in VASP, a plane-wave PAW code, using BEEF-vdW, a nonlocal van der Waals functional that was trained on molecules, solids and surfaces, with spin. DFT starts from a learned potential's guess (PET-MAD or PET-OMat) where that lies near the starting structure, and from the starting structure too where the guess goes far. A few collinear magnetic orders are tried wherever a moment survives, and the relaxation keeps the starting symmetry unless such an order lowers it. All this is at 0 K, for perfectly ordered crystals, without zero-point energy, spin–orbit coupling or a Hubbard U. VASP gives the energies, forces and stresses, and our own optimiser moves the atoms and the cell, with the stress corrected for the finite cutoff."}, "values": {"volume_Å3_per_atom": 15.53, "density_g_per_cm3": 9.33, "formation_energy_eV_per_atom": 0.01, "band_gap_eV": 0.0, "magnetic_order": "none"}, "structure": {"cell": {"a": 7.465, "c": 5.147}, "sites": [["Mo", "4d", "1/3", "2/3", 0], ["Mo", "6g", 0.232, 0, 0.25], ["Ge", "6g", 0.6056, 0, 0.25]], "relaxed_in": "BEEF-vdW", "starting_structure": "a calculated one from the Materials Project", "before_relaxation": {"space_group": "P6_3/mcm", "cell": {"a": 7.478, "c": 5.129}, "sites": [["Mo", "4d", "1/3", "2/3", 0], ["Mo", "6g", 0.2328, 0, 0.25], ["Ge", "6g", 0.6074, 0, 0.25]]}}, "notes_on_the_results": {"notes": ["Relaxed Mo₅Ge₃: space group P6_3/mcm, 16 atoms in the primitive cell, 15.53 Å³ per atom, 9.33 g/cm³", "Neighbours: Mo1 has 8 Mo (2 at 2.57 and 6 at 3.21 Å) and 6 Ge at 2.63 Å. Mo2 has 5 Ge (2 at 2.56, 1 at 2.79 and 2 at 2.84 Å) and 10 Mo (2 at 3.00, 4 at 3.10 and 4 at 3.21 Å). Ge has 9 Mo at 2.56 to 2.84 Å and 2 Ge at 3.02 Å.", "Formation energy: 0.010 eV per atom, from bcc Mo (space group Im-3m) and Ge (space group Fd-3m).", "Magnetism: no moments. No lower state came from starting with parallel or opposed spins.", "Band gap (BEEF-vdW): none, so it is a metal. The density of states at the Fermi level, averaged over about 0.1 eV, is 0.97 per eV per atom."]}, "run_times": {"this_calculation": ["The learned potential PET-MAD, first guess at the structure, which DFT may not use (16 atoms): 16 s on 4 vCPUs (Intel Xeon).", "VASP, BEEF-vdW single point, 10 runs (16 atoms): from 75 s (150 k-points, light settings) to 7.5 min (150 k-points, spin-polarised, light settings) on 32 vCPUs, summing to 35 min.", "The learned potential PET-OMat, finite-difference Hessian to precondition DFT's relaxation, 2 runs (16 atoms): 18 to 19 s each on 4 vCPUs (AMD EPYC).", "VASP, BEEF-vdW relaxation, 2 runs (16 atoms, 3 steps): 3.4 min (96 k-points) and 9.2 min (216 k-points) on 32 vCPUs.", "VASP, BEEF-vdW single point with band energies (16 atoms, 216 k-points, bands at 68 k-points): 8.8 min on 32 vCPUs (AMD EPYC).", "Together these used 30 vCPU-hours."]}}